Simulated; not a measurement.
{"material": "amorphous Nd₂Si₂O₇ on GaN", "family": "amorphous insulators on GaN and silicon carbide", "design": {"channel": "GaN", "host": "Si", "guest": "Nd", "share": 0.5, "nitrogen": 0}, "what": "one periodic stack of amorphous Nd₂Si₂O₇ and GaN(0001), with two interfaces", "formula": "Ga120Nd20H18N120O79Si20", "method": "Quenched from the melt with the learned potential PET-MAD, and partly relaxed in r²SCAN (our DFT code) with the channel's inner planes held. The barriers use this stack's line-up, HSE06 edges for the channel, and dielectric-dependent PBE0 edges for the vibrating glass. The channel is two mirrored halves, whose backs are capped with hydrogen and face each other across a gap.", "check_against_measurements": {"summary": "Barriers for holes were compared with 18 photoemission values from three groups, mostly of simple oxides on GaN. A change of insulator within one group's values was 0.63 eV off, against 1.03 eV for predicting no change, but among the metal oxides alone it was hardly better than predicting no change. Barriers for electrons failed the same check (1.6 eV off, no better than no change), and oxynitrides, the interface's own dipole and the other properties are unchecked.", "properties": {"barrier for holes": {"bar": "missed, with an error in a change of 0.63 eV, where 0.5 was allowed and predicting no change gives 1.03", "least_change_taken_as_resolved": "0.65 eV"}}, "failed": {"barrier for electrons": "an error in a change of 1.63 eV, against a bar of 0.50 and 1.60 for predicting no change"}}, "known_limit": "Against 12 measured cases on GaN and SiC, ten of this method's conduction edges were within about 0.8 eV, as often high as low. MgO's was about 3 eV too low, and that of an oxide of Al and Ti 1.5 eV too high. So a change in the barrier for electrons between insulators was no better than predicting none. Where our DFT code holds a lanthanide's 4f shell in the core, it uses pslibrary's PAW files with an added f projector. That projector was set by agreement with VASP, so a repeat in VASP isn't wholly independent.", "caveats": ["The learned potential treated Nd as La. DFT has Nd with its 4f shell in the core, so the edges leave out any 4f levels.", "By our own rule, a cell is partly crystallised if its cations' strongest Bragg peak is over half a perfect crystal's. Glassy ones have 0.15 to 0.4 of it, and some lie between.", "The hybrid's gaps of these glasses can miss those of real films by about 2 eV either way. Silica's is 9.9 eV against a measured 8.9 (Afanas'ev and Stesmans, 2000), and MgO's barriers on GaN are 2.3 eV for holes and 0.1 for electrons, against a measured 1.2 and 2.8 (Supardan and colleagues, 2019)."], "against_photoemission": "This very pair wasn't compared. In the check's SiO₂ on GaN, the barrier for holes is within 0.1 eV of the median of 2 series of measurements (whose values span 1.2 eV). This design may miss by another amount.", "quench_ps": 13.8, "partly_crystallised": false, "strongest_bragg_peak_of_the_cations": 0.256, "barriers_ev": {"electrons": 3.057, "holes": 0.477}, "r2scan_gap_at_one_k_point_ev": 1.663, "largest_force_left_ev_angstrom": 0.718, "structure_from_learned_potential": {"lattice_angstrom": [[9.567, 5.524, 0.0], [-9.567, 5.524, 0.0], [0.0, 0.0, 47.577]], "sites_fractional": [["Ga", 0.0053, 0.5011, 0.5878], ["Ga", 0.1624, 0.8274, 0.5899], ["Ga", 0.9978, 0.9993, 0.5879], ["Ga", 0.1665, 0.332, 0.5863], ["Ga", 0.3357, 0.6692, 0.5895], ["Ga", 0.3292, 0.1633, 0.5903], ["Ga", 0.4994, 0.5011, 0.5893], ["Ga", 0.6658, 0.8324, 0.5895], ["Ga", 0.4975, 0.0026, 0.5916], ["Ga", 0.6656, 0.3305, 0.5834], ["Ga", 0.8283, 0.6674, 0.5917], ["Ga", 0.834, 0.1701, 0.5889], ["N", 0.168, 0.6657, 0.5748], ["N", 0.3275, 0.997, 0.577], ["N", 0.1656, 0.1654, 0.5748], ["N", 0.3328, 0.5001, 0.5763], ["N", 0.5011, 0.8376, 0.5771], ["N", 0.4978, 0.3311, 0.5771], ["N", 0.6655, 0.6656, 0.5751], ["N", 0.8313, 0.0017, 0.5766], ["N", 0.6665, 0.1654, 0.5753], ["N", 0.8348, 0.5011, 0.5782], ["N", 0.9959, 0.8301, 0.5771], ["N", 0.0013, 0.3344, 0.5747], ["Ga", 0.1677, 0.6672, 0.5345], ["Ga", 0.3325, 0.9993, 0.5356], ["Ga", 0.1666, 0.1661, 0.5343], ["Ga", 0.3336, 0.5009, 0.5348], ["Ga", 0.5004, 0.8342, 0.5356], ["Ga", 0.4979, 0.333, 0.5346], ["Ga", 0.667, 0.667, 0.5349], ["Ga", 0.8327, 0.9998, 0.5351], ["Ga", 0.6663, 0.1645, 0.5342], ["Ga", 0.835, 0.5022, 0.5348], ["Ga", 0.9996, 0.8326, 0.5355], ["Ga", 0.0, 0.3333, 0.5341], ["N", 0.0, 0.5, 0.5217], ["N", 0.1667, 0.8333, 0.5217], ["N", 0.0, 0.0, 0.5217], ["N", 0.1667, 0.3333, 0.5217], ["N", 0.3333, 0.6667, 0.5217], ["N", 0.3333, 0.1667, 0.5217], ["N", 0.5, 0.5, 0.5217], ["N", 0.6667, 0.8333, 0.5217], ["N", 0.5, 0.0, 0.5217], ["N", 0.6667, 0.3333, 0.5217], ["N", 0.8333, 0.6667, 0.5217], ["N", 0.8333, 0.1667, 0.5217], ["Ga", 0.0, 0.5, 0.4806], ["Ga", 0.1667, 0.8333, 0.4806], ["Ga", 0.0, 0.0, 0.4806], ["Ga", 0.1667, 0.3333, 0.4806], ["Ga", 0.3333, 0.6667, 0.4806], ["Ga", 0.3333, 0.1667, 0.4806], ["Ga", 0.5, 0.5, 0.4806], ["Ga", 0.6667, 0.8333, 0.4806], ["Ga", 0.5, 0.0, 0.4806], ["Ga", 0.6667, 0.3333, 0.4806], ["Ga", 0.8333, 0.6667, 0.4806], ["Ga", 0.8333, 0.1667, 0.4806], ["N", 0.1667, 0.6667, 0.4671], ["N", 0.3333, 1.0, 0.4671], ["N", 0.1667, 0.1667, 0.4671], ["N", 0.3333, 0.5, 0.4671], ["N", 0.5, 0.8333, 0.4671], ["N", 0.5, 0.3333, 0.4671], ["N", 0.6667, 0.6667, 0.4671], ["N", 0.8333, 1.0, 0.4671], ["N", 0.6667, 0.1667, 0.4671], ["N", 0.8333, 0.5, 0.4671], ["N", 0.0, 0.8333, 0.4671], ["N", 1.0, 0.3333, 0.4671], ["Ga", 0.1667, 0.6667, 0.426], ["Ga", 0.3333, 1.0, 0.426], ["Ga", 0.1667, 0.1667, 0.426], ["Ga", 0.3333, 0.5, 0.426], ["Ga", 0.5, 0.8333, 0.426], ["Ga", 0.5, 0.3333, 0.426], ["Ga", 0.6667, 0.6667, 0.426], ["Ga", 0.8333, 1.0, 0.426], ["Ga", 0.6667, 0.1667, 0.426], ["Ga", 0.8333, 0.5, 0.426], ["Ga", 0.0, 0.8333, 0.426], ["Ga", 1.0, 0.3333, 0.426], ["N", 0.0, 0.5, 0.4125], ["N", 0.1667, 0.8333, 0.4125], ["N", 0.0, 0.0, 0.4125], ["N", 0.1667, 0.3333, 0.4125], ["N", 0.3333, 0.6667, 0.4125], ["N", 0.3333, 0.1667, 0.4125], ["N", 0.5, 0.5, 0.4125], ["N", 0.6667, 0.8333, 0.4125], ["N", 0.5, 0.0, 0.4125], ["N", 0.6667, 0.3333, 0.4125], ["N", 0.8333, 0.6667, 0.4125], ["N", 0.8333, 0.1667, 0.4125], ["Ga", 0.0, 0.5, 0.3714], ["Ga", 0.1667, 0.8333, 0.3714], ["Ga", 0.0, 0.0, 0.3714], ["Ga", 0.1667, 0.3333, 0.3714], ["Ga", 0.3333, 0.6667, 0.3714], ["Ga", 0.3333, 0.1667, 0.3714], ["Ga", 0.5, 0.5, 0.3714], ["Ga", 0.6667, 0.8333, 0.3714], ["Ga", 0.5, 0.0, 0.3714], ["Ga", 0.6667, 0.3333, 0.3714], ["Ga", 0.8333, 0.6667, 0.3714], ["Ga", 0.8333, 0.1667, 0.3714], ["N", 0.1667, 0.6667, 0.3579], ["N", 0.3333, 1.0, 0.3579], ["N", 0.1667, 0.1667, 0.3579], ["N", 0.3333, 0.5, 0.3579], ["N", 0.5, 0.8333, 0.3579], ["N", 0.5, 0.3333, 0.3579], ["N", 0.6667, 0.6667, 0.3579], ["N", 0.8333, 1.0, 0.3579], ["N", 0.6667, 0.1667, 0.3579], ["N", 0.8333, 0.5, 0.3579], ["N", 0.0, 0.8333, 0.3579], ["N", 1.0, 0.3333, 0.3579], ["H", 0.3333, 1.0, 0.3365], ["H", 0.1667, 0.1667, 0.3365], ["H", 0.3333, 0.5, 0.3365], ["H", 0.5, 0.8333, 0.3365], ["H", 0.6667, 0.6667, 0.3365], ["H", 0.6667, 0.1667, 0.3365], ["H", 0.8333, 0.5, 0.3365], ["H", 0.0, 0.8333, 0.3365], ["H", 1.0, 0.3333, 0.3365], ["Ga", 0.9997, 0.4964, 0.0007], ["Ga", 0.1654, 0.8291, 0.0011], ["Ga", 0.0036, 0.9973, 0.0015], ["Ga", 0.1647, 0.3277, 0.9989], ["Ga", 0.3326, 0.6644, 0.9992], ["Ga", 0.336, 0.1677, 0.001], ["Ga", 0.5058, 0.5029, 0.0004], ["Ga", 0.6701, 0.8296, 0.9977], ["Ga", 0.4973, 0.9937, 0.0009], ["Ga", 0.6659, 0.3271, 0.9994], ["Ga", 0.8361, 0.6675, 0.0004], ["Ga", 0.831, 0.1634, 0.0022], ["N", 0.1673, 0.6635, 0.0145], ["N", 0.3325, 0.998, 0.013], ["N", 0.1687, 0.1657, 0.0145], ["N", 0.3329, 0.4967, 0.0116], ["N", 0.5023, 0.8286, 0.0122], ["N", 0.5033, 0.3336, 0.013], ["N", 0.67, 0.6681, 0.0144], ["N", 0.8343, 0.9964, 0.0127], ["N", 0.6633, 0.1624, 0.0146], ["N", 0.8312, 0.4959, 0.0123], ["N", 0.0018, 0.8312, 0.0143], ["N", 0.0, 0.3299, 0.0132], ["Ga", 0.1671, 0.6663, 0.055], ["Ga", 0.3332, 0.9998, 0.0546], ["Ga", 0.167, 0.167, 0.055], ["Ga", 0.3331, 0.4995, 0.0539], ["Ga", 0.5008, 0.8323, 0.0541], ["Ga", 0.5009, 0.3337, 0.0545], ["Ga", 0.6673, 0.6675, 0.0548], ["Ga", 0.8329, 0.9985, 0.0544], ["Ga", 0.666, 0.1665, 0.0552], ["Ga", 0.8328, 0.4995, 0.0542], ["Ga", 0.0002, 0.8329, 0.0551], ["Ga", 0.0007, 0.3332, 0.0546], ["N", 0.0, 0.5, 0.068], ["N", 0.1667, 0.8333, 0.068], ["N", 0.0, 0.0, 0.068], ["N", 0.1667, 0.3333, 0.068], ["N", 0.3333, 0.6667, 0.068], ["N", 0.3333, 0.1667, 0.068], ["N", 0.5, 0.5, 0.068], ["N", 0.6667, 0.8333, 0.068], ["N", 0.5, 0.0, 0.068], ["N", 0.6667, 0.3333, 0.068], ["N", 0.8333, 0.6667, 0.068], ["N", 0.8333, 0.1667, 0.068], ["Ga", 0.0, 0.5, 0.1092], ["Ga", 0.1667, 0.8333, 0.1092], ["Ga", 0.0, 0.0, 0.1092], ["Ga", 0.1667, 0.3333, 0.1092], ["Ga", 0.3333, 0.6667, 0.1092], ["Ga", 0.3333, 0.1667, 0.1092], ["Ga", 0.5, 0.5, 0.1092], ["Ga", 0.6667, 0.8333, 0.1092], ["Ga", 0.5, 0.0, 0.1092], ["Ga", 0.6667, 0.3333, 0.1092], ["Ga", 0.8333, 0.6667, 0.1092], ["Ga", 0.8333, 0.1667, 0.1092], ["N", 0.1667, 0.6667, 0.1226], ["N", 0.3333, 1.0, 0.1226], ["N", 0.1667, 0.1667, 0.1226], ["N", 0.3333, 0.5, 0.1226], ["N", 0.5, 0.8333, 0.1226], ["N", 0.5, 0.3333, 0.1226], ["N", 0.6667, 0.6667, 0.1226], ["N", 0.8333, 1.0, 0.1226], ["N", 0.6667, 0.1667, 0.1226], ["N", 0.8333, 0.5, 0.1226], ["N", 0.0, 0.8333, 0.1226], ["N", 1.0, 0.3333, 0.1226], ["Ga", 0.1667, 0.6667, 0.1638], ["Ga", 0.3333, 1.0, 0.1638], ["Ga", 0.1667, 0.1667, 0.1638], ["Ga", 0.3333, 0.5, 0.1638], ["Ga", 0.5, 0.8333, 0.1638], ["Ga", 0.5, 0.3333, 0.1638], ["Ga", 0.6667, 0.6667, 0.1638], ["Ga", 0.8333, 1.0, 0.1638], ["Ga", 0.6667, 0.1667, 0.1638], ["Ga", 0.8333, 0.5, 0.1638], ["Ga", 0.0, 0.8333, 0.1638], ["Ga", 1.0, 0.3333, 0.1638], ["N", 0.0, 0.5, 0.1772], ["N", 0.1667, 0.8333, 0.1772], ["N", 0.0, 0.0, 0.1772], ["N", 0.1667, 0.3333, 0.1772], ["N", 0.3333, 0.6667, 0.1772], ["N", 0.3333, 0.1667, 0.1772], ["N", 0.5, 0.5, 0.1772], ["N", 0.6667, 0.8333, 0.1772], ["N", 0.5, 0.0, 0.1772], ["N", 0.6667, 0.3333, 0.1772], ["N", 0.8333, 0.6667, 0.1772], ["N", 0.8333, 0.1667, 0.1772], ["Ga", 0.0, 0.5, 0.2184], ["Ga", 0.1667, 0.8333, 0.2184], ["Ga", 0.0, 0.0, 0.2184], ["Ga", 0.1667, 0.3333, 0.2184], ["Ga", 0.3333, 0.6667, 0.2184], ["Ga", 0.3333, 0.1667, 0.2184], ["Ga", 0.5, 0.5, 0.2184], ["Ga", 0.6667, 0.8333, 0.2184], ["Ga", 0.5, 0.0, 0.2184], ["Ga", 0.6667, 0.3333, 0.2184], ["Ga", 0.8333, 0.6667, 0.2184], ["Ga", 0.8333, 0.1667, 0.2184], ["N", 0.1667, 0.6667, 0.2318], ["N", 0.3333, 1.0, 0.2318], ["N", 0.1667, 0.1667, 0.2318], ["N", 0.3333, 0.5, 0.2318], ["N", 0.5, 0.8333, 0.2318], ["N", 0.5, 0.3333, 0.2318], ["N", 0.6667, 0.6667, 0.2318], ["N", 0.8333, 1.0, 0.2318], ["N", 0.6667, 0.1667, 0.2318], ["N", 0.8333, 0.5, 0.2318], ["N", 0.0, 0.8333, 0.2318], ["N", 1.0, 0.3333, 0.2318], ["H", 0.3333, 1.0, 0.2533], ["H", 0.1667, 0.1667, 0.2533], ["H", 0.3333, 0.5, 0.2533], ["H", 0.5, 0.8333, 0.2533], ["H", 0.6667, 0.6667, 0.2533], ["H", 0.6667, 0.1667, 0.2533], ["H", 0.8333, 0.5, 0.2533], ["H", 0.0, 0.8333, 0.2533], ["H", 1.0, 0.3333, 0.2533], ["O", 0.5803, 0.926, 0.6878], ["O", 0.1286, 0.1388, 0.6729], ["O", 0.1459, 0.2828, 0.9606], ["O", 0.6604, 0.9524, 0.7419], ["O", 0.648, 0.5523, 0.7515], ["O", 0.306, 0.7142, 0.7765], ["O", 0.2288, 0.4443, 0.7692], ["O", 0.7932, 0.1491, 0.9639], ["O", 0.4843, 0.9039, 0.8665], ["Si", 0.9411, 0.0994, 0.7795], ["Nd", 0.2758, 0.1774, 0.8702], ["O", 0.1788, 0.1609, 0.7269], ["Si", 0.8856, 0.3514, 0.8238], ["O", 0.5218, 0.7005, 0.9097], ["O", 0.9776, 0.98, 0.7719], ["Nd", 0.4234, 0.8301, 0.9129], ["O", 0.9607, 0.2852, 0.8435], ["Nd", 0.8795, 0.0699, 0.9253], ["Si", 0.1538, 0.1636, 0.6395], ["O", 0.0112, 0.3267, 0.6729], ["O", 0.8585, 0.224, 0.6259], ["O", 0.5242, 0.6704, 0.799], ["Nd", 0.8019, 0.8211, 0.8594], ["Si", 0.0037, 0.3327, 0.6406], ["Nd", 0.9769, 0.6863, 0.8064], ["O", 0.5096, 0.0007, 0.9618], ["O", 0.1674, 0.8493, 0.7708], ["O", 0.7902, 0.0238, 0.7957], ["O", 0.8499, 0.0294, 0.7], ["Si", 0.6506, 0.1385, 0.9506], ["O", 0.157, 0.9308, 0.8308], ["Nd", 0.6798, 0.1366, 0.7726], ["O", 0.9231, 0.1928, 0.755], ["O", 0.9135, 0.6185, 0.7561], ["Si", 0.7516, 0.339, 0.7101], ["O", 0.337, 0.1131, 0.6945], ["O", 0.3981, 0.42, 0.8928], ["O", 0.5058, 0.2283, 0.8871], ["Nd", 0.7027, 0.7868, 0.7702], ["O", 0.0213, 0.5118, 0.9623], ["O", 0.4083, 0.2922, 0.7694], ["O", 0.3267, 0.8549, 0.7296], ["Nd", 0.8753, 0.8937, 0.6693], ["O", 0.8375, 0.6935, 0.9621], ["O", 0.3156, 0.6016, 0.8774], ["Si", 0.1368, 0.3866, 0.7984], ["O", 0.1515, 0.7962, 0.9624], ["O", 0.5496, 0.6334, 0.8568], ["O", 0.0359, 0.0905, 0.856], ["Nd", 0.0809, 0.5089, 0.8773], ["O", 0.5079, 0.5237, 0.6273], ["Nd", 0.398, 0.7198, 0.8308], ["O", 0.8714, 0.8865, 0.9064], ["O", 0.5515, 0.5323, 0.9627], ["Si", 0.3173, 0.8625, 0.7634], ["O", 0.7273, 0.2286, 0.8194], ["Si", 0.7038, 0.0134, 0.7106], ["Si", 0.1783, 0.6647, 0.641], ["Nd", 0.5296, 0.3656, 0.9247], ["O", 0.6755, 0.81, 0.6276], ["O", 0.3283, 0.1882, 0.9618], ["O", 0.0833, 0.2182, 0.7974], ["O", 0.0506, 0.4956, 0.6282], ["Si", 0.3067, 0.5998, 0.7543], ["O", 0.0391, 0.0113, 0.9627], ["Si", 0.1758, 0.1588, 0.9508], ["O", 0.8118, 0.7384, 0.8138], ["O", 0.1787, 0.719, 0.8479], ["O", 0.9102, 0.4856, 0.8413], ["O", 0.4565, 0.6482, 0.7404], ["Nd", 0.0327, 0.8385, 0.9209], ["O", 0.2982, 0.1841, 0.6278], ["Nd", 0.0791, 0.3111, 0.7165], ["O", 0.7215, 0.1742, 0.7103], ["Si", 0.6897, 0.67, 0.9478], ["O", 0.6495, 0.2816, 0.9598], ["O", 0.1978, 0.5693, 0.7283], ["O", 0.6844, 0.812, 0.9582], ["O", 0.0162, 0.0236, 0.6269], ["O", 0.1313, 0.2982, 0.6275], ["Nd", 0.5186, 0.4535, 0.8073], ["O", 0.9077, 0.4596, 0.7058], ["Nd", 0.4475, 0.3579, 0.7235], ["O", 0.2341, 0.9369, 0.8854], ["Nd", 0.6211, 0.1309, 0.8666], ["O", 0.2351, 0.4733, 0.8238], ["O", 0.1941, 0.6767, 0.6741], ["Nd", 0.0805, 0.6993, 0.7184], ["O", 0.7344, 0.4576, 0.7937], ["Si", 0.4518, 0.5819, 0.8852], ["O", 0.6588, 0.1034, 0.9177], ["O", 0.44, 0.9944, 0.7801], ["Nd", 0.4068, 0.6657, 0.6923], ["Nd", 0.2292, 0.0891, 0.7894], ["O", 0.151, 0.6692, 0.9174], ["O", 0.3662, 0.2437, 0.8268], ["Si", 0.9524, 0.1669, 0.8652], ["Si", 0.1535, 0.6542, 0.9516], ["O", 0.1584, 0.1214, 0.9179], ["O", 0.6258, 0.3252, 0.6907], ["O", 0.32, 0.677, 0.6279], ["O", 0.1315, 0.7678, 0.6267], ["Si", 0.7535, 0.4982, 0.761], ["O", 0.9824, 0.7592, 0.8699], ["O", 0.6485, 0.6799, 0.6735], ["O", 0.7917, 0.0453, 0.8709], ["O", 0.5051, 0.0573, 0.6272], ["O", 0.0058, 0.2639, 0.8937], ["Si", 0.6457, 0.6555, 0.6399], ["Si", 0.1779, 0.0708, 0.7004], ["O", 0.306, 0.6748, 0.9604], ["O", 0.3211, 0.4343, 0.6993], ["O", 0.0618, 0.9048, 0.6977], ["O", 0.7072, 0.3498, 0.7434], ["Si", 0.1463, 0.8411, 0.8587], ["Nd", 0.505, 0.0865, 0.6723], ["O", 0.7918, 0.6586, 0.63], ["O", 0.9939, 0.4027, 0.7965], ["O", 0.6941, 0.6015, 0.9178]]}, "structure_after_r2scan": {"lattice_angstrom": [[9.567, 5.524, 0.0], [-9.567, 5.524, 0.0], [0.0, 0.0, 47.577]], "sites_fractional": [["Ga", 0.0029, 0.4994, 0.5889], ["Ga", 0.1623, 0.8255, 0.5907], ["Ga", 0.999, 0.9976, 0.5889], ["Ga", 0.1692, 0.333, 0.5871], ["Ga", 0.336, 0.6704, 0.5907], ["Ga", 0.3324, 0.164, 0.5917], ["Ga", 0.5033, 0.502, 0.5906], ["Ga", 0.6675, 0.8333, 0.5902], ["Ga", 0.5043, 0.0129, 0.5913], ["Ga", 0.653, 0.3087, 0.5908], ["Ga", 0.8277, 0.6633, 0.5924], ["Ga", 0.8394, 0.1716, 0.5892], ["N", 0.1664, 0.6639, 0.5753], ["N", 0.3277, 0.996, 0.5776], ["N", 0.1672, 0.1652, 0.5756], ["N", 0.336, 0.5019, 0.5771], ["N", 0.5018, 0.8406, 0.5781], ["N", 0.499, 0.3306, 0.5777], ["N", 0.6671, 0.6666, 0.5754], ["N", 0.8346, 0.0019, 0.5769], ["N", 0.674, 0.164, 0.5741], ["N", 0.8267, 0.4904, 0.5803], ["N", 0.9964, 0.8281, 0.5774], ["N", 0.0054, 0.3364, 0.5751], ["Ga", 0.1671, 0.6667, 0.535], ["Ga", 0.3322, 0.9992, 0.5361], ["Ga", 0.167, 0.1661, 0.5349], ["Ga", 0.3343, 0.5011, 0.5355], ["Ga", 0.5006, 0.8351, 0.5363], ["Ga", 0.4998, 0.333, 0.5359], ["Ga", 0.667, 0.6669, 0.5352], ["Ga", 0.8331, 0.0001, 0.5355], ["Ga", 0.6676, 0.1664, 0.5342], ["Ga", 0.8318, 0.4988, 0.5365], ["Ga", 0.9994, 0.8322, 0.5359], ["Ga", 0.0004, 0.3337, 0.5345], ["N", 0.0, 0.5, 0.5217], ["N", 0.1667, 0.8333, 0.5217], ["N", 0.0, 0.0, 0.5217], ["N", 0.1667, 0.3333, 0.5217], ["N", 0.3333, 0.6667, 0.5217], ["N", 0.3333, 0.1667, 0.5217], ["N", 0.5, 0.5, 0.5217], ["N", 0.6667, 0.8333, 0.5217], ["N", 0.5, 0.0, 0.5217], ["N", 0.6667, 0.3333, 0.5217], ["N", 0.8333, 0.6667, 0.5217], ["N", 0.8333, 0.1667, 0.5217], ["Ga", 0.0, 0.5, 0.4806], ["Ga", 0.1667, 0.8333, 0.4806], ["Ga", 0.0, 0.0, 0.4806], ["Ga", 0.1667, 0.3333, 0.4806], ["Ga", 0.3333, 0.6667, 0.4806], ["Ga", 0.3333, 0.1667, 0.4806], ["Ga", 0.5, 0.5, 0.4806], ["Ga", 0.6667, 0.8333, 0.4806], ["Ga", 0.5, 0.0, 0.4806], ["Ga", 0.6667, 0.3333, 0.4806], ["Ga", 0.8333, 0.6667, 0.4806], ["Ga", 0.8333, 0.1667, 0.4806], ["N", 0.1667, 0.6667, 0.4671], ["N", 0.3333, 1.0, 0.4671], ["N", 0.1667, 0.1667, 0.4671], ["N", 0.3333, 0.5, 0.4671], ["N", 0.5, 0.8333, 0.4671], ["N", 0.5, 0.3333, 0.4671], ["N", 0.6667, 0.6667, 0.4671], ["N", 0.8333, 1.0, 0.4671], ["N", 0.6667, 0.1667, 0.4671], ["N", 0.8333, 0.5, 0.4671], ["N", 0.0, 0.8333, 0.4671], ["N", 1.0, 0.3333, 0.4671], ["Ga", 0.1667, 0.6667, 0.426], ["Ga", 0.3333, 1.0, 0.426], ["Ga", 0.1667, 0.1667, 0.426], ["Ga", 0.3333, 0.5, 0.426], ["Ga", 0.5, 0.8333, 0.426], ["Ga", 0.5, 0.3333, 0.426], ["Ga", 0.6667, 0.6667, 0.426], ["Ga", 0.8333, 1.0, 0.426], ["Ga", 0.6667, 0.1667, 0.426], ["Ga", 0.8333, 0.5, 0.426], ["Ga", 0.0, 0.8333, 0.426], ["Ga", 1.0, 0.3333, 0.426], ["N", 0.0, 0.5, 0.4125], ["N", 0.1667, 0.8333, 0.4125], ["N", 0.0, 0.0, 0.4125], ["N", 0.1667, 0.3333, 0.4125], ["N", 0.3333, 0.6667, 0.4125], ["N", 0.3333, 0.1667, 0.4125], ["N", 0.5, 0.5, 0.4125], ["N", 0.6667, 0.8333, 0.4125], ["N", 0.5, 0.0, 0.4125], ["N", 0.6667, 0.3333, 0.4125], ["N", 0.8333, 0.6667, 0.4125], ["N", 0.8333, 0.1667, 0.4125], ["Ga", 0.0, 0.5, 0.3714], ["Ga", 0.1667, 0.8333, 0.3714], ["Ga", 0.0, 0.0, 0.3714], ["Ga", 0.1667, 0.3333, 0.3714], ["Ga", 0.3333, 0.6667, 0.3714], ["Ga", 0.3333, 0.1667, 0.3714], ["Ga", 0.5, 0.5, 0.3714], ["Ga", 0.6667, 0.8333, 0.3714], ["Ga", 0.5, 0.0, 0.3714], ["Ga", 0.6667, 0.3333, 0.3714], ["Ga", 0.8333, 0.6667, 0.3714], ["Ga", 0.8333, 0.1667, 0.3714], ["N", 0.1667, 0.6667, 0.3579], ["N", 0.3333, 1.0, 0.3579], ["N", 0.1667, 0.1667, 0.3579], ["N", 0.3333, 0.5, 0.3579], ["N", 0.5, 0.8333, 0.3579], ["N", 0.5, 0.3333, 0.3579], ["N", 0.6667, 0.6667, 0.3579], ["N", 0.8333, 1.0, 0.3579], ["N", 0.6667, 0.1667, 0.3579], ["N", 0.8333, 0.5, 0.3579], ["N", 0.0, 0.8333, 0.3579], ["N", 1.0, 0.3333, 0.3579], ["H", 0.3333, 1.0, 0.3365], ["H", 0.1667, 0.1667, 0.3365], ["H", 0.3333, 0.5, 0.3365], ["H", 0.5, 0.8333, 0.3365], ["H", 0.6667, 0.6667, 0.3365], ["H", 0.6667, 0.1667, 0.3365], ["H", 0.8333, 0.5, 0.3365], ["H", 0.0, 0.8333, 0.3365], ["H", 1.0, 0.3333, 0.3365], ["Ga", 0.9984, 0.4972, 0.0007], ["Ga", 0.1633, 0.8289, 0.0006], ["Ga", 0.0035, 0.9979, 0.0012], ["Ga", 0.1625, 0.3282, 0.9988], ["Ga", 0.3303, 0.6653, 0.9979], ["Ga", 0.3352, 0.1699, 0.9999], ["Ga", 0.5061, 0.5041, 0.9993], ["Ga", 0.6687, 0.8293, 0.9977], ["Ga", 0.496, 0.9941, 1.0], ["Ga", 0.6649, 0.3275, 0.9986], ["Ga", 0.8347, 0.6685, 0.9992], ["Ga", 0.8297, 0.1632, 0.0015], ["N", 0.1667, 0.6645, 0.0144], ["N", 0.3312, 0.9992, 0.0123], ["N", 0.1688, 0.1671, 0.0144], ["N", 0.3325, 0.498, 0.011], ["N", 0.5003, 0.8289, 0.0119], ["N", 0.5028, 0.3345, 0.0125], ["N", 0.6693, 0.6678, 0.0143], ["N", 0.8341, 0.9973, 0.0127], ["N", 0.6622, 0.1627, 0.0142], ["N", 0.8297, 0.4968, 0.0121], ["N", 0.0002, 0.831, 0.0142], ["N", 0.9982, 0.33, 0.0133], ["Ga", 0.1672, 0.6666, 0.0547], ["Ga", 0.3329, 0.0, 0.0541], ["Ga", 0.1671, 0.1671, 0.0548], ["Ga", 0.3332, 0.4999, 0.0533], ["Ga", 0.5003, 0.8322, 0.0536], ["Ga", 0.5008, 0.3339, 0.054], ["Ga", 0.6673, 0.6673, 0.0544], ["Ga", 0.8329, 0.9988, 0.0541], ["Ga", 0.6657, 0.1665, 0.0547], ["Ga", 0.8323, 0.4997, 0.0538], ["Ga", 0.9998, 0.8326, 0.0548], ["Ga", 0.0003, 0.3331, 0.0544], ["N", 0.0, 0.5, 0.068], ["N", 0.1667, 0.8333, 0.068], ["N", 0.0, 0.0, 0.068], ["N", 0.1667, 0.3333, 0.068], ["N", 0.3333, 0.6667, 0.068], ["N", 0.3333, 0.1667, 0.068], ["N", 0.5, 0.5, 0.068], ["N", 0.6667, 0.8333, 0.068], ["N", 0.5, 0.0, 0.068], ["N", 0.6667, 0.3333, 0.068], ["N", 0.8333, 0.6667, 0.068], ["N", 0.8333, 0.1667, 0.068], ["Ga", 0.0, 0.5, 0.1092], ["Ga", 0.1667, 0.8333, 0.1092], ["Ga", 0.0, 0.0, 0.1092], ["Ga", 0.1667, 0.3333, 0.1092], ["Ga", 0.3333, 0.6667, 0.1092], ["Ga", 0.3333, 0.1667, 0.1092], ["Ga", 0.5, 0.5, 0.1092], ["Ga", 0.6667, 0.8333, 0.1092], ["Ga", 0.5, 0.0, 0.1092], ["Ga", 0.6667, 0.3333, 0.1092], ["Ga", 0.8333, 0.6667, 0.1092], ["Ga", 0.8333, 0.1667, 0.1092], ["N", 0.1667, 0.6667, 0.1226], ["N", 0.3333, 1.0, 0.1226], ["N", 0.1667, 0.1667, 0.1226], ["N", 0.3333, 0.5, 0.1226], ["N", 0.5, 0.8333, 0.1226], ["N", 0.5, 0.3333, 0.1226], ["N", 0.6667, 0.6667, 0.1226], ["N", 0.8333, 1.0, 0.1226], ["N", 0.6667, 0.1667, 0.1226], ["N", 0.8333, 0.5, 0.1226], ["N", 0.0, 0.8333, 0.1226], ["N", 1.0, 0.3333, 0.1226], ["Ga", 0.1667, 0.6667, 0.1638], ["Ga", 0.3333, 1.0, 0.1638], ["Ga", 0.1667, 0.1667, 0.1638], ["Ga", 0.3333, 0.5, 0.1638], ["Ga", 0.5, 0.8333, 0.1638], ["Ga", 0.5, 0.3333, 0.1638], ["Ga", 0.6667, 0.6667, 0.1638], ["Ga", 0.8333, 1.0, 0.1638], ["Ga", 0.6667, 0.1667, 0.1638], ["Ga", 0.8333, 0.5, 0.1638], ["Ga", 0.0, 0.8333, 0.1638], ["Ga", 1.0, 0.3333, 0.1638], ["N", 0.0, 0.5, 0.1772], ["N", 0.1667, 0.8333, 0.1772], ["N", 0.0, 0.0, 0.1772], ["N", 0.1667, 0.3333, 0.1772], ["N", 0.3333, 0.6667, 0.1772], ["N", 0.3333, 0.1667, 0.1772], ["N", 0.5, 0.5, 0.1772], ["N", 0.6667, 0.8333, 0.1772], ["N", 0.5, 0.0, 0.1772], ["N", 0.6667, 0.3333, 0.1772], ["N", 0.8333, 0.6667, 0.1772], ["N", 0.8333, 0.1667, 0.1772], ["Ga", 0.0, 0.5, 0.2184], ["Ga", 0.1667, 0.8333, 0.2184], ["Ga", 0.0, 0.0, 0.2184], ["Ga", 0.1667, 0.3333, 0.2184], ["Ga", 0.3333, 0.6667, 0.2184], ["Ga", 0.3333, 0.1667, 0.2184], ["Ga", 0.5, 0.5, 0.2184], ["Ga", 0.6667, 0.8333, 0.2184], ["Ga", 0.5, 0.0, 0.2184], ["Ga", 0.6667, 0.3333, 0.2184], ["Ga", 0.8333, 0.6667, 0.2184], ["Ga", 0.8333, 0.1667, 0.2184], ["N", 0.1667, 0.6667, 0.2318], ["N", 0.3333, 1.0, 0.2318], ["N", 0.1667, 0.1667, 0.2318], ["N", 0.3333, 0.5, 0.2318], ["N", 0.5, 0.8333, 0.2318], ["N", 0.5, 0.3333, 0.2318], ["N", 0.6667, 0.6667, 0.2318], ["N", 0.8333, 1.0, 0.2318], ["N", 0.6667, 0.1667, 0.2318], ["N", 0.8333, 0.5, 0.2318], ["N", 0.0, 0.8333, 0.2318], ["N", 1.0, 0.3333, 0.2318], ["H", 0.3333, 1.0, 0.2533], ["H", 0.1667, 0.1667, 0.2533], ["H", 0.3333, 0.5, 0.2533], ["H", 0.5, 0.8333, 0.2533], ["H", 0.6667, 0.6667, 0.2533], ["H", 0.6667, 0.1667, 0.2533], ["H", 0.8333, 0.5, 0.2533], ["H", 0.0, 0.8333, 0.2533], ["H", 1.0, 0.3333, 0.2533], ["O", 0.558, 0.9578, 0.6881], ["O", 0.1309, 0.1473, 0.6736], ["O", 0.1353, 0.2804, 0.9608], ["O", 0.6579, 0.9649, 0.7401], ["O", 0.6527, 0.5802, 0.753], ["O", 0.2866, 0.731, 0.7831], ["O", 0.2203, 0.468, 0.7774], ["O", 0.7895, 0.1463, 0.9634], ["O", 0.4816, 0.9051, 0.8661], ["Si", 0.9381, 0.1157, 0.7797], ["Nd", 0.2779, 0.186, 0.871], ["O", 0.1905, 0.1838, 0.7265], ["Si", 0.85, 0.3649, 0.8244], ["O", 0.5191, 0.7063, 0.9114], ["O", 0.9792, 0.9978, 0.7751], ["Nd", 0.4059, 0.8274, 0.9113], ["O", 0.9004, 0.2822, 0.8472], ["Nd", 0.8856, 0.0866, 0.9243], ["Si", 0.1538, 0.1666, 0.6402], ["O", 0.0157, 0.3361, 0.6741], ["O", 0.8632, 0.2307, 0.6263], ["O", 0.5093, 0.6749, 0.8027], ["Nd", 0.7753, 0.8071, 0.8663], ["Si", 0.0072, 0.3382, 0.6419], ["Nd", 0.969, 0.7155, 0.8092], ["O", 0.5059, 0.001, 0.9609], ["O", 0.1761, 0.8914, 0.7787], ["O", 0.7824, 0.0436, 0.7943], ["O", 0.8287, 0.0373, 0.6952], ["Si", 0.6481, 0.1377, 0.9495], ["O", 0.1853, 0.9802, 0.8375], ["Nd", 0.683, 0.1564, 0.7712], ["O", 0.9315, 0.2076, 0.7536], ["O", 0.923, 0.6487, 0.7576], ["Si", 0.7533, 0.3627, 0.712], ["O", 0.3395, 0.1172, 0.6943], ["O", 0.389, 0.4216, 0.8971], ["O", 0.5106, 0.2338, 0.8865], ["Nd", 0.6857, 0.8052, 0.7745], ["O", 0.0149, 0.5095, 0.9625], ["O", 0.4085, 0.3137, 0.7715], ["O", 0.3043, 0.8518, 0.7343], ["Nd", 0.8807, 0.903, 0.6705], ["O", 0.8385, 0.697, 0.961], ["O", 0.308, 0.6091, 0.8806], ["Si", 0.1063, 0.3965, 0.8028], ["O", 0.1431, 0.7936, 0.9621], ["O", 0.5347, 0.628, 0.8593], ["O", 0.0582, 0.1451, 0.8556], ["Nd", 0.0696, 0.5139, 0.8742], ["O", 0.5193, 0.5295, 0.6285], ["Nd", 0.3802, 0.7168, 0.8342], ["O", 0.8607, 0.8854, 0.9115], ["O", 0.5573, 0.5333, 0.9618], ["Si", 0.3103, 0.8824, 0.768], ["O", 0.6908, 0.2447, 0.8191], ["Si", 0.694, 0.032, 0.7092], ["Si", 0.1824, 0.6694, 0.6427], ["Nd", 0.5361, 0.3721, 0.9236], ["O", 0.6775, 0.8174, 0.6282], ["O", 0.3297, 0.1999, 0.9608], ["O", 0.0673, 0.233, 0.8005], ["O", 0.055, 0.501, 0.6293], ["Si", 0.2916, 0.6179, 0.761], ["O", 0.0466, 0.0128, 0.9631], ["Si", 0.1742, 0.1638, 0.9501], ["O", 0.8004, 0.7613, 0.8178], ["O", 0.1722, 0.7379, 0.8483], ["O", 0.8986, 0.5081, 0.8412], ["O", 0.4454, 0.6781, 0.748], ["Nd", 0.0355, 0.851, 0.9222], ["O", 0.2983, 0.1854, 0.629], ["Nd", 0.0932, 0.3348, 0.7178], ["O", 0.7196, 0.1968, 0.7119], ["Si", 0.691, 0.676, 0.9463], ["O", 0.6462, 0.2809, 0.959], ["O", 0.1851, 0.5783, 0.7338], ["O", 0.6824, 0.8121, 0.9592], ["O", 0.0163, 0.0256, 0.628], ["O", 0.1328, 0.3015, 0.6282], ["Nd", 0.5248, 0.4729, 0.8084], ["O", 0.9074, 0.4819, 0.7058], ["Nd", 0.4491, 0.3754, 0.7262], ["O", 0.2368, 0.9382, 0.8903], ["Nd", 0.6243, 0.1321, 0.8665], ["O", 0.1745, 0.4822, 0.8312], ["O", 0.1947, 0.6809, 0.6761], ["Nd", 0.0744, 0.7111, 0.7192], ["O", 0.7473, 0.4946, 0.7953], ["Si", 0.4404, 0.5823, 0.8882], ["O", 0.6598, 0.1066, 0.9167], ["O", 0.4545, 0.0117, 0.7792], ["Nd", 0.3967, 0.7027, 0.702], ["Nd", 0.2236, 0.1205, 0.7943], ["O", 0.1364, 0.6666, 0.9165], ["O", 0.357, 0.2844, 0.8292], ["Si", 0.9458, 0.1831, 0.8656], ["Si", 0.1433, 0.6512, 0.9503], ["O", 0.1471, 0.1245, 0.9174], ["O", 0.6245, 0.3502, 0.6935], ["O", 0.3237, 0.6851, 0.6288], ["O", 0.1384, 0.7746, 0.6281], ["Si", 0.7619, 0.5297, 0.7623], ["O", 0.9842, 0.7885, 0.8705], ["O", 0.6677, 0.6971, 0.6744], ["O", 0.7979, 0.0416, 0.8733], ["O", 0.5357, 0.1344, 0.6213], ["O", 0.9934, 0.2815, 0.8942], ["Si", 0.6543, 0.6663, 0.6411], ["Si", 0.1838, 0.0844, 0.7012], ["O", 0.2971, 0.6743, 0.9594], ["O", 0.3323, 0.4698, 0.7055], ["O", 0.0633, 0.9184, 0.7001], ["O", 0.7153, 0.3778, 0.7456], ["Si", 0.1515, 0.8627, 0.8615], ["Nd", 0.5205, 0.1345, 0.6707], ["O", 0.8007, 0.6714, 0.6304], ["O", 0.9555, 0.3942, 0.7972], ["O", 0.6934, 0.6051, 0.9161]]}, "definitions": "The barrier for holes is the channel's valence edge less the insulator's, and that for electrons is the insulator's conduction edge less the channel's. By our own rule, the glass's valence edge passes over one filled level for every 20 anions, which in oxides usually puts it 0.2 to 0.7 eV under the highest, and with nitrogen can put it further. Its conduction edge passes over up to as many empty levels that are spread over fewer than ten atoms.", "run_times": ["r²SCAN and HSE06 on the channel's crystal in our DFT code (4 atoms): 11 s on 16 vCPUs (Intel Xeon).", "melt, quench and vibrations of the glass with PET-MAD, 6 runs (99 atoms): 1,930 to 2,028 s each on 4 vCPUs (AMD EPYC).", "r²SCAN relaxation of the glass in our DFT code, 6 runs (99 atoms): 196 to 910 s each on 16 vCPUs (Intel Xeon).", "levels of the glass in our DFT code, once with HSE06 and twice with dielectric-dependent PBE0, 6 runs (99 atoms): 244 to 533 s each on 16 vCPUs (Intel Xeon).", "melt and quench of the insulator on the channel with PET-MAD, 10 runs (287 atoms): 905 to 2,246 s each on 16 vCPUs (AMD EPYC, Intel Xeon).", "r²SCAN relaxation of the stack in our DFT code, 10 runs (377 atoms): 560 to 1,309 s each on 16 vCPUs (Intel Xeon)."]}